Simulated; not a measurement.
{"formula": "Ba8PdAg2", "space_group": "C2/m", "property": "Bader charges", "method": {"name": "r²SCAN, with Bader's analysis of the density", "program": "our DFT code", "known_error": "In our tests on over 100 crystals, our DFT code's and VASP's mean charges of an element differed by 0.01 e in the median, and by about 0.3 e at most, in perchlorates, where our DFT code's match a calculation with all the electrons."}, "notes": ["Sites are numbered by element in the order of the structure's list, and are given only where an element's atoms differ by 0.05 e or more.", "A Bader charge is not an oxidation state: in a salt it's usually smaller, and in an alloy it also counts how the atoms share the space.", "Our own script averages the atoms' charges, and gives any maximum of the density on a bond between two like atoms of a non-metal or metalloid to those atoms.", "Electrons between the atoms, as in an electride, count as an atom's unless the density has a maximum there."], "structure": {"cell": {"a": 14.342, "b": 10.291, "c": 7.997, "beta": 108.44}, "sites": [["Ba", "4i", 0.1317, 0, 0.7512], ["Ba", "4i", 0.4229, 0, 0.2337], ["Ba", "8j", 0.1443, 0.2057, 0.2442], ["Pd", "2a", 0, 0, 0], ["Ag", "4i", 0.3129, 0, 0.5489]], "relaxed_in": "r²SCAN", "starting_structure": "a calculated one from the Alexandria database"}, "values": {"mean_charges_e": {"Ba": 0.68, "Pd": -1.96, "Ag": -1.76}, "charges_of_unlike_sites_e": {"Ba1": 0.54, "Ba2": 0.65, "Ba3": 0.77}, "mean_basin_volumes_Å3": {"Ba": 49.7, "Pd": 49.7, "Ag": 56.4}}, "ground_state": {"method": "r²SCAN", "program": "our DFT code", "energy_above_hull_meV_per_atom": 29, "magnetic_order": "none"}, "run_times": {"this_property": ["Our DFT code, r²SCAN single point with Bader charges (11 atoms, 175 k-points): 26 s on 16 vCPUs (AMD EPYC)."]}}